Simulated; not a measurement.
{"formula": "Pd4Pt3Au", "space_group": "C2/m", "property": "orbital make-up of the electronic states", "method": {"name": "r²SCAN, with Löwdin's projections of the states", "program": "our DFT code", "known_error": "In our tests on 61 crystals, our DFT code and VASP agreed within 0.05 eV on a centre and 1 point on a share nine times in ten, but another choice of orbitals often changes a share by 10 to 60% of itself, and typically moves a centre by 0.1 eV, or by 0.3 for an early metal's d and 0.7 for a metal's p."}, "notes": ["Our DFT code projects the states on free atoms' orbitals, made orthogonal by Löwdin's method, and our own script averages over energy, so counts and shares are approximate.", "A shell's centre is the mean energy of the middle 80% of its filled states, over all its element's atoms, and its marks are the means around their 10% and 90% points. Its count includes its share of the bonds, so a formally empty shell has one too.", "Energies are from the Fermi level, and states are counted down to −12 eV. A shell may have gaps between its marks, so its centre is a mean and needn't be a level. Weight in a distant band can pull a mark far out, and the centre too.", "Densities of states are of both spins, and are converged to about 5%, except beside narrow peaks and in dips. Those at the Fermi level are averaged over about 0.1 eV, so beside a steep edge they take in its tail.", "The rest of the states lies in shells that aren't named, such as most elements' outer s, or in no orbital, as between the atoms. Most metals' empty p shells aren't projected on, so their neighbours' counts and shares take in part of that weight.", "These states are calculated without spin–orbit coupling, which would split Au 5d and Pt 5d."], "caution": "The crystal's structure or ground state is in some doubt; see the notes after the results.", "values": {"filled_shells": {"Pd 4d": {"electrons_per_atom": 9.3, "centre_eV": -2.62, "lower_mark_eV": -5.2, "upper_mark_eV": -0.5}, "Pt 5d": {"electrons_per_atom": 9.0, "centre_eV": -3.01, "lower_mark_eV": -5.4, "upper_mark_eV": -0.5}, "Au 5d": {"electrons_per_atom": 9.7, "centre_eV": -4.24, "lower_mark_eV": -5.8, "upper_mark_eV": -1.4}}, "states_at_the_fermi_level_per_eV_per_atom": 1.39, "mean_states_per_eV_per_atom_in_ranges_from_the_fermi_level": {"−1.5 to 0 eV": 1.57, "−0.3 to 0 eV": 1.62, "0 to 0.3 eV": 1.03, "0 to 1.5 eV": 0.47}, "shares_at_the_fermi_level_percent": {"Pd 4d": 49, "Pt 5d": 43, "Au 5d": 3, "the rest": 5}, "states_at_the_fermi_level_per_eV_per_atom_of_its_element": {"Pd 4d": 1.36, "Pt 5d": 1.59, "Au 5d": 0.36}}, "structure": {"cell": {"a": 8.855, "b": 3.924, "c": 7.9, "beta": 116.42}, "sites": [["Pd", "4i", 0.2474, 0, 0.8753], ["Pd", "4i", 0.2504, 0, 0.3738], ["Pt", "2a", 0, 0, 0], ["Pt", "4i", 0.4981, 0, 0.7571], ["Au", "2c", 0, 0, 0.5]], "relaxed_in": "r²SCAN", "starting_structure": "a calculated one from the Alexandria database"}, "ground_state": {"method": "r²SCAN", "program": "our DFT code", "energy_above_hull_meV_per_atom": 32, "magnetic_order": "ferromagnetic", "kind_of_order_is_decided_in_this_method": false}, "notes_on_the_results": {"notes": ["Within 1.5 eV of the Fermi level the density of states, per eV and atom and averaged over about 0.1 eV, is highest (1.78) at −0.40 eV. Within 1.5 eV of the Fermi level it is lowest (0.25) at +1.25 eV.", "The remaining notes are on the crystal's structure and ground state.", "The magnetic order is undecided, since the lowest states are too close to rank with confidence. DFT often gives a metal weak moments that the real one lacks, so this one's may not be real.", "The moments vanish in a run with spin–orbit coupling, so the magnetic order that is given may exist only without it."]}, "run_times": {"this_property": ["Our DFT code, r²SCAN single point with density of states (8 atoms, 10×10×10 k-mesh, 19×19×19 k-mesh for the density of states, spin-polarised): 4.2 min on 16 vCPUs (AMD EPYC)."]}}